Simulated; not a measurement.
{"formula": "HgCd3Te4", "space_group": "P-4m2", "property": "point defect", "of": {"defect": "interstitial Cd"}, "method": {"name": "r²SCAN+rVV10 supercell at one k-point, searched from several starting structures in PBEsol, corrected for its size, and set against HSE06's band edges", "program": "VASP 6.6.1, with our DFT code for the band edges and the permittivity, and pydefect 0.10.1 for the correction", "known_error": "This sort of defect wasn't checked systematically, but donors' levels deeper than 0.1 eV were 0.4 eV from measured ones on average, and anion vacancies' 0.6 eV; formation energies were 0.5 eV off for Schottky and Frenkel pairs, nearly all in halides, and a like calculation of neutral oxygen vacancies was 0.8 eV off."}, "notes": ["Charges from +2 to −2 were calculated, in a supercell of 48 atoms whose images lie 10.3 Å apart. There, at one mean-value k-point, away from Γ, VASP relaxed 13 defect structures with PBEsol, and then, with r²SCAN+rVV10, the best at each charge that the defect held. A relaxation stops, often at its first step in the second functional, once it is predicted to gain under 4 meV more in the first or 8 meV in the second, and that gain is counted. One that runs out of steps may have up to 50 meV left. The size correction (after Kumagai and Oba) uses a static permittivity of 12.3 to 13.4 by axis.", "Only its likeliest places were calculated, so a lower one may have been missed. Only the nearest neighbours are listed, so longer bonds may be left out.", "The remaining notes are on the crystal's structure and ground state.", "The ground state's two gaps alone don't show whether spin–orbit coupling has inverted the bands.", "Without spin–orbit coupling, a narrow gap in r²SCAN+rVV10 of a compound of Sb, Te, Hg or Tl can be too wide as well as too narrow.", "With spin–orbit coupling a gap in r²SCAN+rVV10 is usually too narrow, unless the bands are inverted, so it needn't be nearer the real one than the gap without."], "caution": "Some of these results are doubtful; see the notes after them.", "structure": {"cell": {"a": 4.611, "c": 13.03}, "sites": [["Hg", "1a", 0, 0, 0], ["Cd", "1d", 0, 0, 0.5], ["Cd", "2f", 0.5, 0.5, 0.2501], ["Te", "2g", 0, 0.5, 0.1256], ["Te", "2g", 0, 0.5, 0.625]], "relaxed_in": "r²SCAN+rVV10", "starting_structure": "a calculated one from the Alexandria database"}, "values": {"host_band_gap_eV": 1.11, "stable_charges": [2, 1, 0], "transition_levels": [{"charges": "+2/+1", "above_valence_band_eV": 1.09, "below_conduction_band_eV": 0.03, "kind": "shallow donor"}, {"charges": "+1/0", "above_valence_band_eV": 1.11, "below_conduction_band_eV": 0.01, "kind": "shallow donor"}], "formation_energy_with_fermi_level_at_valence_band_top_eV": {"+2": 0.13, "+1": 1.22, "0": 2.32}, "formation_energy_with_fermi_level_in_mid_gap_eV": 1.24, "growth_for_these_energies": {"favours_the_defect": "most", "chemical_potentials_from_elements_at_0_K_eV": {"Cd": -0.71}, "in_equilibrium_with": ["elemental Hg", "solid CdTe from the Materials Project"]}, "opposite_growth": {"chemical_potentials_from_elements_at_0_K_eV": {"Cd": -1.03}, "in_equilibrium_with": ["elemental Te", "solid HgTe from the Materials Project"], "adds_to_formation_energy_eV": 0.32}}, "ground_state": {"method": "r²SCAN+rVV10", "program": "our DFT code", "energy_above_hull_meV_per_atom": 3, "magnetic_order": "none"}, "notes_on_the_results": {"notes": ["Aligned by the mean electrostatic potential, HSE06's valence-band top lies 0.22 eV below r²SCAN+rVV10's, and its conduction-band bottom 0.20 eV above r²SCAN+rVV10's, whose gap is 0.70 eV with the supercell's settings. These values leave out spin–orbit coupling, which narrows the ground state's gap by 0.25 eV. Unless it is said below, a deep level stays put while those edges move, so its depth changes by that edge's shift.", "The level (+2/+1) is shallow: no deeper state of its electron was found by a search that began in PBEsol, and a hydrogen-like model with a calculated band mass of 0.086 free-electron masses binds it by roughly 0.028 eV. The level (+1/0) is shallow: no deeper state of its electron was found by a search that began in PBEsol, and a hydrogen-like model with a calculated band mass of 0.086 free-electron masses binds it by under 0.01 eV.", "At a charge of +2, it has 4 Te at 2.83 to 2.92 Å, 1 Hg at 3.26 Å and 4 Cd at 3.33 to 3.37 Å.", "These energies put the crystal 3 meV per atom above its competing phases of other formulas, which is within the functional's error, so it is taken as level with them, which narrows the chemical potentials' range or fixes them. From its element at 0 K, whatever else that would form, it costs 0.71 eV less.", "With the Fermi level at the valence-band top, the formation energy is 4.60 eV at a charge of −1 and 6.81 eV at −2. By these runs those charges are never stable, and in a larger cell the defect may not keep them."]}, "run_times": {"this_property": ["Our DFT code, r²SCAN single point, 2 runs (8 atoms): 8 s (32 k-points) and 12 s (128 k-points) on 4 vCPUs (AMD EPYC).", "Our DFT code, r²SCAN single point with band energies, 3 runs (8 atoms): from 11 s (100 k-points, bands at 3 k-points) to 29 s (100 k-points, bands at 63 k-points) on 4 vCPUs (AMD EPYC), summing to 52 s.", "Our DFT code, HSE06 single point (8 atoms, 50 k-points): 45 s on 16 vCPUs (AMD EPYC).", "Our DFT code, r²SCAN DFPT Γ-point phonons, permittivity and Born charges with their ground state (8 atoms, 128 k-points, further k-points of its own for the field's response): 83 s on 16 vCPUs (AMD EPYC).", "pydefect, finite-size charge corrections, 15 runs: 2 to 4 s each on 4 vCPUs, summing to 33 s.", "Its runs, timed or not, include those on the perfect crystal, and any on an element, but not those behind its hull of competing phases."]}}